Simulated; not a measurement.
{"formula": "Zn3In2Ga4", "space_group": "Fmmm", "property": "optical response and colour of a metal", "method": {"name": "r²SCAN", "program": "dft", "known_error": "In our tests on 21 metals, its reflectance near 633 nm missed the measured one by 4 percentage points in the median, but by 19 to 28 in copper, TiN and AuAl₂, and in an earlier test by 38 in VN."}, "notes": ["The spectrum is that of independent particles, without local fields or spin–orbit coupling. The free electrons' damping isn't calculated, but taken as 0.1 eV. The transitions between bands are smeared by 0.1 eV, and their lifetimes, which would smooth peaks and dips, are left out.", "A reflectance is a flat surface's at normal incidence, and the colour is that of its mirror reflection in daylight. They and ε are means over polarisations. The film is free-standing and has that mean ε, and the sunlight is AM1.5G. The sphere is far smaller than the wavelength, and a value for a range is a mean over photon energy.", "The lowest plasmon is taken as the first energy at which ε₁ rises through zero with an ε₂ under 2, or under 5 if that zero is sharp. The strongest peak of energy loss can lie far higher. Over 8 eV ε₁ often grazes zero, so the plasmon can be many eV wide, and another zero could have counted. Its energy hasn't been tested against measurement."], "structure": {"cell": {"a": 4.84, "b": 11.873, "c": 11.969}, "sites": [["Zn", "4a", 0, 0, 0], ["Zn", "8e", 0.25, 0.25, 0], ["In", "8i", 0, 0, 0.3676], ["Ga", "16m", 0, 0.1624, 0.1803]], "relaxed_in": "r²SCAN", "starting_structure": "a calculated one from the Alexandria database"}, "values": {"unscreened_plasma_energy_of_free_electrons_eV": 8.27, "least_unscreened_plasma_energy_over_polarisations_eV": 7.97, "polarisation_of_plasmon_and_onset": "none, as they are those of the mean ε", "lowest_plasmon_eV": 12.5, "interband_onset_eV": null, "reflectance_percent": {"450 nm": 89, "550 nm": 89, "633 nm": 88, "650 nm": 88}, "permittivity_at_633_nm": {"ε1": -47, "ε2": 25}, "interband_ε2": {"0.5 eV": 197, "0.75 eV": 149, "1 eV": 97, "1.25 eV": 66, "1.5 eV": 41, "2 eV": 22, "3 eV": 6.2, "5 eV": 1.4}, "plasmonic_quality_−ε1/ε2_at_633_nm": 1.9, "colour_CIELAB": {"L*": 95, "a*": 0, "b*": 0, "C*": 0}, "sunlight_absorbed_by_an_opaque_piece_percent": 12, "daylight_through_a_10_nm_film_percent": 10, "width_of_hyperbolic_range_eV": 0.0, "absorption_of_a_small_sphere_in_water_um2_per_um3": {"400 to 700 nm": 3.5, "700 to 1350 nm": 0.99}, "mean_interband_ε2_from_800_to_2500_nm": 105}, "ground_state": {"method": "r²SCAN", "program": "dft", "energy_above_hull_meV_per_atom": 125, "magnetic_order": "none"}, "notes_on_the_results": {"notes": ["The free electrons' plasma energy is 8.27 eV (8.7 along a, 8.0 along b and 8.1 along c). With the transitions between bands, the lowest plasmon lies at 12.50 eV, where the mean ε₁ rises through zero and ε₂, with the free electrons' part, is 0.26.", "The mean ε₂ of the transitions between bands is already over 1 at 0.3 eV, the lowest energy that is looked at, so no onset is given. A clear window, in which it stays under 1 just above the plasmon, is looked for only where the plasmon lies under 5 eV.", "At 633 nm, depending on the polarisation, it reflects 91% along a, 86% along b and 87% along c, a contrast of 5 points.", "The absorption of a small sphere of it in water has no strong, clear peak between 0.5 and 5 eV, but rises to 53 μm² per μm³ by 5 eV. The sphere's plasmon needs ε₁ near −3.5 and a small ε₂."]}, "run_times": {"this_property": ["r²SCAN single point with independent-particle optics (9 atoms, 375 k-points, 113 bands, k·p interpolation between the k-points): 2.9 min on 4 vCPUs (Intel Xeon)."]}}